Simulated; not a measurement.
{"formula": "In4SeS3", "space_group": "Pmn2_1", "property": "spontaneous polarisation and its reversal", "method": {"name": "r²SCAN+rVV10, with a search for a non-polar structure from which the Berry phase could be followed, at 0 K", "program": "The DFT code, with our own scripts for that search", "known_error": "In our tests on eight crystals a second program repeated the reference's energy within about 4 meV per atom, but those references all had sound paths to their crystals, and lay less than 200 meV per atom above them."}, "notes": ["The reference was relaxed with its symmetry held, and is given with its own axes, origin and order of sites.", "Of three far references that were found, DFT was given only the one that a learned potential, PET-OMat, chose after relaxing each itself. No value here is the potential's."], "caution": "Some of these results are doubtful; see the notes after them.", "structure": {"cell": {"a": 7.869, "b": 9.598, "c": 6.394}, "sites": [["In", "2a", 0, 0.1213, 0], ["In", "2a", 0, 0.8678, 0.4901], ["In", "4b", 0.2256, 0.3443, 0.4647], ["Se", "2a", 0, 0.8606, 0.8985], ["S", "2a", 0, 0.1163, 0.3907], ["S", "4b", 0.2443, 0.2649, 0.8924]], "relaxed_in": "r²SCAN+rVV10", "starting_structure": "a calculated one from the Alexandria database"}, "values": {"spontaneous_polarisation_μC_per_cm2": null, "switching_barrier_upper_bound_meV_per_atom": null, "polar_well_depth_upper_bound_meV_per_atom": 40.4, "ideal_switching_field_upper_bound_MV_per_cm": null, "reference_energy_above_the_crystal_meV_per_atom": 40.4, "reference_structure": {"space_group": "Pmmn", "origin_choice": 2, "cell": {"a": 5.859, "b": 7.919, "c": 9.68}, "sites": [["In", "2a", 0.25, 0.25, 0.1178], ["In", "2b", 0.25, 0.75, 0.1438], ["In", "4e", 0.25, 0.5358, 0.6532], ["Se", "2a", 0.25, 0.25, 0.853], ["S", "2b", 0.25, 0.75, 0.8913], ["S", "4e", 0.25, 0.0112, 0.2814]]}}, "ground_state": {"method": "r²SCAN+rVV10", "program": "dft", "energy_above_hull_meV_per_atom": 143, "magnetic_order": "none"}, "notes_on_the_results": {"notes": ["No polarisation or barrier is given. The reference is a non-polar structure halfway to the reversed crystal, but it has no gap, or one under 0.15 eV, in r²SCAN+rVV10 (whose gaps are usually too narrow). Each atom is taken straight to a nearby place of its kind in the reversed copy, so routes on which a group turns far, and most on which layers slide, aren't tried.", "The search went on to far references, which take a large shear, or a shift of over 1.2 Å for some atom or 0.56 Å as a root mean square. Their paths' values are printed only for comparison, since a real crystal may well not switch by so long a route.", "A far one, in space group Pmna, lies 128 meV per atom above the crystal. Its unrelaxed path's barrier is 173 meV per atom, and it carries 2.0 μC/cm².", "The remaining notes are on the crystal's structure and ground state.", "At its size, the gap in r²SCAN+rVV10 is typically 20 to 40% too narrow, by our tests, and can be under half the real one."]}, "run_times": {"this_property": ["r²SCAN+rVV10 relaxation, 6 runs (16 atoms): from 15 s (96 k-points, 2 steps) to 28 s (24 k-points, 14 steps) on 16 vCPUs (AMD EPYC), summing to 2.0 min.", "The learned potential PET-OMat, screening of polarisation-switching paths (16 atoms, 3 paths): 49 s on 4 vCPUs (AMD EPYC).", "r²SCAN+rVV10 single point with band energies, 2 runs (16 atoms, 54 k-points): 11 s (bands at 28 k-points) and 17 s (bands at 85 k-points) on 16 vCPUs (AMD EPYC).", "r²SCAN+rVV10 single point with Berry-phase polarisation, 11 runs (16 atoms, 80 k-points): 50 to 69 s each on 16 vCPUs (AMD EPYC), summing to 11 min.", "Together these used 3.5 vCPU-hours."]}}